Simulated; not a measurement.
{"material": "amorphous SiO₂/largely crystalline HfO₂ with an oxide layer of 50% Hg and 50% Ta", "family": "dipole layers between amorphous silica and largely crystalline hafnia", "design": {"dopant": "Hg", "codopant": "Ta", "share": 50}, "added_cations_1e14_per_cm2": {"Hg": 3.63, "Ta": 3.63}, "method": "Learned potentials made this structure. NEP89 quenched the two films, and PET-MAD relaxed them, and then, with every mass set to 25 u, melted the middle of the stack at 5000 K, held it at 3200 K for 4.5 ps, cooled it to 1400 K in 9 ps and then to 100 K, and relaxed it. r²SCAN at 500 eV (PAW, Γ point, dipole correction) then relaxed it for up to 12 steps, towards 0.12 eV/Å. Atoms tagged 0 stayed where the potentials put them, and those tagged 2 moved as one body. The undoped stacks' and crystalline oxides' values were calculated beforehand in the DFT code, with the same PAW files. A threshold shift is the vacuum step of a blank, which is the same stack with a layer of HfO₂, less this stack's.", "check_against_measurements": "This method missed its check: for six elements, differences between mean shifts were 0.32 V off, where 0.25 was allowed and predicting no change gives 0.44. That supports a large change's direction, and not its size. The other quantities are unchecked. No measured shift was compared for Hg.", "limits": "There is no silicon channel, gate metal or fixed charge, and the layer was put at the interface by hand. The potentials have no explicit long-range electrostatics. PET-MAD's energies favour large dipoles more than r²SCAN's do, so it probably exaggerates differences between layers. The slab's free faces can set its gap. The melt's height is fixed by an assumed volume for each oxide, which the added thickness mostly repeats.", "note": "This is one small glass. Its step scatters from glass to glass by 0.6 to 1.2 V, depending on the layer, so only the mean of many is a prediction. A state's shares are as the DFT code divides it among the atoms, and another division would give other shares.", "zero_of_the_shifts": "The blank only adds HfO₂ to HfO₂, which should shift nothing, yet its vacuum step lies 0.26 ± 0.05 V from that of the stack with no layer, for an unknown cause. So the zero of these shifts is unsure by about that much, and those from the blank were mostly more negative than the measured ones.", "r2SCAN": {"vacuum_step_hafnia_less_silica_eV": 0.169, "slab_gap_eV": 1.747, "highest_filled_state_shares": {"O": 0.95, "Si": 0.0, "Hf": 0.05, "Hg": 0.0, "Ta": 0.0}, "lowest_empty_state_shares": {"O": 0.49, "Si": 0.02, "Hf": 0.01, "Hg": 0.45, "Ta": 0.02}, "threshold_shift_V": -1.597, "largest_force_left_eV_per_angstrom": 0.533, "dopants": {"Hg": {"effective_coordination_number": 3.03, "oxygen_bond_angstrom": 2.131, "share_of_its_oxygens_on_Si": 0.31, "share_of_its_oxygens_on_Hf": 0.69}, "Ta": {"effective_coordination_number": 4.96, "oxygen_bond_angstrom": 1.948, "share_of_its_oxygens_on_Si": 0.17, "share_of_its_oxygens_on_Hf": 0.83}}, "Si_O_Si_bridges": 45, "oxygens_on_one_Si": 6, "O_O_bonds": 0}, "structure_from_the_learned_potentials": {"cell_angstrom": [10.5, 10.5, 29.0], "elements": "O Si Si Si O O O Si O O O Si Si O Si O Si Si Si O Si O O Si O O O Si Si O O O O O Si O O Si O O Si O O O O Si O O Si O O O O Si O Si O O O Si Si O O Si O O O O O O O O O O O O O O O Hf O O O Hf O O O Hf O O Hf O Hf O O O O Hf O O O Hf O O Hf O O Hf Hf Hf O O O Hf O Hf O O O O O Hf Hf Hf Hf O O O Hf Hf O O Hf O O O Hf Hf Hf O Hf O O O Hg Ta O O Hg Hg O O Ta O O Hg O O O Ta O O O O Ta O", "tags": "0011110000011011100100011010011000111010011111001101010011111000110111101221211111121212122121112112222112212112212122121212211112221222112122211111111111111111111111", "positions_angstrom": [[3.377, 3.662, 5.678], [4.443, 4.417, 6.662], [7.205, 6.61, 8.816], [6.263, 2.0, 14.279], [7.81, 7.009, 11.935], [2.64, 6.483, 14.752], [4.053, 10.207, 8.127], [3.452, 9.07, 7.124], [10.32, 10.194, 5.492], [0.429, 7.787, 6.775], [9.6, 4.135, 6.99], [3.042, 10.318, 11.876], [4.767, 0.316, 9.449], [0.727, 4.237, 5.034], [4.903, 4.154, 12.401], [4.213, 1.804, 9.458], [1.046, 7.915, 11.252], [1.226, 7.245, 8.123], [0.24, 4.218, 8.108], [9.892, 2.783, 15.555], [5.361, 7.169, 6.606], [0.87, 9.965, 7.947], [9.397, 2.346, 5.001], [8.51, 8.165, 11.035], [0.79, 1.268, 9.742], [4.699, 8.564, 6.22], [8.299, 1.894, 10.657], [9.644, 3.925, 5.403], [10.428, 0.563, 8.622], [1.871, 9.263, 11.564], [9.051, 10.437, 9.169], [4.219, 6.012, 6.539], [7.773, 5.666, 7.634], [6.551, 6.678, 5.614], [1.434, 2.226, 10.857], [3.545, 4.849, 12.955], [9.972, 3.748, 9.456], [0.819, 9.331, 6.446], [7.176, 0.847, 13.619], [2.749, 7.837, 7.962], [1.814, 3.294, 5.881], [8.277, 7.658, 9.475], [2.372, 1.326, 11.789], [3.592, 10.303, 13.367], [6.163, 5.17, 12.558], [2.942, 6.386, 13.135], [6.019, 4.172, 6.269], [0.948, 5.666, 8.22], [7.851, 0.381, 10.172], [6.399, 0.371, 9.443], [9.992, 1.498, 7.368], [10.002, 8.234, 11.624], [1.41, 1.772, 5.47], [3.835, 3.332, 9.627], [2.364, 9.515, 5.996], [7.235, 5.285, 6.124], [4.013, 7.479, 12.648], [2.281, 3.415, 10.153], [0.912, 7.67, 9.658], [9.286, 3.19, 10.832], [7.332, 5.519, 11.523], [4.112, 3.984, 8.187], [5.928, 7.349, 8.134], [10.37, 1.303, 5.787], [6.769, 5.611, 10.006], [0.132, 2.778, 11.711], [1.483, 3.366, 7.479], [7.839, 9.644, 11.247], [4.236, 10.106, 10.798], [8.497, 4.382, 11.569], [1.636, 6.68, 12.154], [8.346, 4.826, 5.008], [6.947, 6.902, 18.166], [3.246, 5.411, 22.182], [10.244, 0.16, 22.179], [1.655, 1.56, 20.359], [6.744, 7.939, 21.991], [1.89, 7.442, 17.493], [5.405, 2.806, 13.125], [2.546, 0.442, 18.96], [8.596, 6.745, 20.41], [1.401, 6.844, 20.384], [8.246, 4.031, 20.189], [10.246, 3.937, 23.567], [2.814, 2.576, 18.24], [8.494, 2.644, 23.939], [5.079, 4.147, 19.807], [1.495, 1.274, 22.461], [1.23, 0.706, 17.484], [4.994, 7.896, 23.947], [3.246, 3.936, 23.564], [6.961, 1.605, 18.1], [4.997, 1.273, 22.461], [1.872, 9.529, 15.557], [5.08, 6.877, 20.194], [7.146, 3.022, 15.222], [3.244, 2.685, 21.978], [5.121, 9.244, 17.543], [4.979, 1.613, 20.355], [1.499, 5.084, 23.998], [3.245, 0.158, 22.175], [8.495, 6.529, 22.478], [1.494, 2.643, 23.932], [4.392, 7.336, 17.611], [0.518, 9.227, 17.067], [8.495, 10.34, 23.995], [10.246, 5.413, 22.186], [6.984, 7.892, 19.968], [10.244, 9.193, 23.574], [1.084, 2.599, 16.703], [7.305, 7.693, 14.823], [4.995, 2.642, 23.933], [10.238, 2.689, 21.98], [5.402, 5.538, 18.354], [4.996, 5.083, 23.997], [10.232, 7.931, 19.871], [10.236, 7.94, 21.992], [8.492, 7.897, 23.953], [2.269, 1.793, 15.276], [6.744, 2.687, 21.979], [1.127, 9.311, 19.18], [8.494, 1.276, 22.464], [6.62, 2.782, 19.792], [4.997, 6.525, 22.475], [6.746, 3.936, 23.566], [8.489, 1.421, 20.197], [3.743, 9.306, 19.221], [1.15, 4.158, 20.063], [8.209, 7.484, 16.547], [3.245, 9.192, 23.57], [6.747, 5.412, 22.183], [1.496, 10.339, 23.992], [9.914, 3.158, 19.968], [4.994, 10.338, 23.993], [1.492, 7.897, 23.945], [8.497, 5.085, 23.999], [3.075, 7.446, 19.461], [2.988, 3.529, 19.984], [6.745, 9.191, 23.573], [9.771, 3.134, 17.939], [1.495, 6.526, 22.475], [6.746, 0.158, 22.179], [3.243, 7.936, 21.99], [9.443, 0.015, 17.564], [4.533, 2.84, 16.721], [7.96, 0.077, 18.618], [8.632, 9.248, 19.951], [5.092, 1.403, 15.234], [8.427, 10.031, 14.573], [0.059, 1.268, 13.917], [9.647, 8.689, 15.595], [1.69, 4.552, 16.583], [8.351, 3.662, 16.598], [4.734, 3.935, 10.807], [4.695, 9.195, 15.564], [5.638, 7.658, 13.788], [8.638, 5.411, 16.24], [7.203, 9.332, 17.076], [3.882, 0.354, 17.263], [3.39, 0.05, 15.255], [9.778, 7.692, 17.924], [6.263, 9.633, 19.283], [3.236, 5.449, 18.742], [4.553, 5.046, 16.521], [2.798, 6.017, 16.617], [6.863, 4.083, 17.854]]}, "structure_after_r2SCAN": {"cell_angstrom": [10.5, 10.5, 29.0], "elements": "O Si Si Si O O O Si O O O Si Si O Si O Si Si Si O Si O O Si O O O Si Si O O O O O Si O O Si O O Si O O O O Si O O Si O O O O Si O Si O O O Si Si O O Si O O O O O O O O O O O O O O O Hf O O O Hf O O O Hf O O Hf O Hf O O O O Hf O O O Hf O O Hf O O Hf Hf Hf O O O Hf O Hf O O O O O Hf Hf Hf Hf O O O Hf Hf O O Hf O O O Hf Hf Hf O Hf O O O Hg Ta O O Hg Hg O O Ta O O Hg O O O Ta O O O O Ta O", "tags": "0011110000011011100100011010011000111010011111001101010011111000110111101221211111121212122121112112222112212112212122121212211112221222112122211111111111111111111111", "positions_angstrom": [[3.377, 3.662, 5.678], [4.443, 4.417, 6.662], [7.201, 6.613, 8.815], [6.058, 2.142, 14.307], [7.804, 7.04, 11.937], [2.433, 6.538, 14.747], [4.053, 10.207, 8.127], [3.452, 9.07, 7.124], [10.32, 10.194, 5.492], [0.429, 7.787, 6.775], [9.6, 4.135, 6.99], [2.994, 10.363, 11.879], [4.73, 0.349, 9.458], [0.727, 4.237, 5.034], [4.796, 4.267, 12.392], [4.136, 1.826, 9.474], [0.98, 7.991, 11.224], [1.226, 7.245, 8.123], [0.24, 4.218, 8.108], [9.678, 2.917, 15.589], [5.361, 7.169, 6.606], [0.87, 9.965, 7.947], [9.397, 2.346, 5.001], [8.452, 8.216, 11.028], [0.769, 1.312, 9.72], [4.699, 8.564, 6.22], [8.278, 1.926, 10.657], [9.644, 3.925, 5.403], [10.428, 0.563, 8.622], [1.821, 9.34, 11.479], [9.04, 10.471, 9.186], [4.219, 6.012, 6.539], [7.773, 5.666, 7.634], [6.551, 6.678, 5.614], [1.43, 2.267, 10.806], [3.436, 4.973, 12.913], [9.947, 3.765, 9.457], [0.819, 9.331, 6.446], [7.055, 1.052, 13.657], [2.749, 7.837, 7.962], [1.814, 3.294, 5.881], [8.242, 7.69, 9.471], [2.361, 1.396, 11.742], [3.415, 10.394, 13.401], [6.084, 5.252, 12.546], [2.794, 6.485, 13.157], [6.019, 4.172, 6.269], [0.948, 5.666, 8.22], [7.813, 0.417, 10.156], [6.363, 0.45, 9.425], [9.992, 1.498, 7.368], [9.946, 8.369, 11.571], [1.41, 1.772, 5.47], [3.801, 3.369, 9.626], [2.364, 9.515, 5.996], [7.235, 5.285, 6.124], [3.825, 7.615, 12.665], [2.23, 3.48, 10.112], [0.869, 7.689, 9.638], [9.225, 3.238, 10.814], [7.288, 5.563, 11.544], [4.112, 3.984, 8.187], [5.928, 7.349, 8.134], [10.37, 1.303, 5.787], [6.774, 5.617, 10.008], [0.115, 2.83, 11.69], [1.483, 3.366, 7.479], [7.747, 9.681, 11.222], [4.223, 10.152, 10.826], [8.462, 4.413, 11.596], [1.499, 6.751, 12.148], [8.346, 4.826, 5.008], [6.594, 7.05, 18.177], [2.831, 5.503, 22.221], [9.83, 0.252, 22.218], [1.258, 1.638, 20.393], [6.33, 8.03, 22.031], [1.566, 7.565, 17.457], [5.244, 2.904, 13.095], [2.34, 0.582, 19.094], [8.217, 6.863, 20.44], [1.007, 6.923, 20.417], [7.873, 4.111, 20.189], [9.831, 4.029, 23.607], [2.533, 2.695, 18.292], [8.079, 2.735, 23.978], [4.756, 4.268, 19.825], [1.08, 1.365, 22.501], [0.996, 0.804, 17.597], [4.58, 7.987, 23.987], [2.831, 4.027, 23.604], [6.505, 1.691, 18.196], [4.582, 1.364, 22.501], [1.6, 9.704, 15.602], [4.7, 6.986, 20.213], [6.913, 3.199, 15.224], [2.829, 2.776, 22.018], [4.813, 9.308, 17.582], [4.427, 1.733, 20.322], [1.084, 5.175, 24.038], [2.83, 0.249, 22.215], [8.081, 6.621, 22.518], [1.08, 2.735, 23.972], [4.055, 7.405, 17.598], [0.254, 9.382, 17.145], [8.081, 10.432, 24.035], [9.831, 5.505, 22.226], [6.612, 7.993, 20.023], [9.83, 9.284, 23.614], [0.816, 2.713, 16.93], [7.049, 7.707, 14.893], [4.581, 2.734, 23.973], [9.823, 2.78, 22.02], [5.06, 5.674, 18.376], [4.581, 5.174, 24.037], [9.883, 8.062, 19.932], [9.822, 8.031, 22.032], [8.078, 7.988, 23.993], [1.899, 1.977, 15.317], [6.329, 2.778, 22.018], [0.862, 9.383, 19.27], [8.08, 1.368, 22.504], [6.238, 2.878, 19.877], [4.583, 6.616, 22.515], [6.332, 4.027, 23.606], [8.081, 1.519, 20.243], [3.441, 9.379, 19.208], [0.797, 4.22, 20.047], [7.922, 7.658, 16.616], [2.831, 9.283, 23.61], [6.333, 5.503, 22.223], [1.082, 10.43, 24.032], [9.557, 3.245, 20.028], [4.58, 10.43, 24.033], [1.078, 7.988, 23.985], [8.082, 5.176, 24.039], [2.679, 7.554, 19.499], [2.668, 3.639, 20.051], [6.331, 9.282, 23.613], [9.445, 3.226, 17.952], [1.081, 6.617, 22.515], [6.332, 0.25, 22.218], [2.828, 8.028, 22.03], [9.136, 0.177, 17.669], [4.473, 2.837, 16.94], [7.62, 0.195, 18.686], [8.256, 9.366, 20.0], [4.868, 1.517, 15.209], [8.192, 10.286, 14.708], [0.342, 2.53, 13.835], [9.349, 8.927, 15.651], [1.342, 4.676, 16.622], [8.072, 3.86, 16.636], [4.662, 4.025, 10.794], [4.362, 9.249, 15.58], [5.459, 7.786, 13.788], [8.423, 5.59, 16.298], [6.887, 9.478, 17.103], [3.635, 0.482, 17.267], [3.15, 0.157, 15.304], [9.476, 7.867, 17.969], [5.919, 9.733, 19.307], [2.881, 5.58, 18.785], [4.207, 5.063, 16.6], [2.497, 6.107, 16.65], [6.581, 4.216, 17.82]]}, "run_times": ["melt and quench of 2 cells with the learned potential PET-MAD, 64 runs (166 atoms): 2,967 to 5,848 s each on 4 vCPUs (AMD EPYC, Intel Xeon).", "r²SCAN relaxation, 120 runs (166 atoms): 178 to 1,209 s each on 16 vCPUs (AMD EPYC, Intel Xeon).", "HSE06 single point, 3 runs (166 atoms): 631 to 930 s each on 16 vCPUs (AMD EPYC, Intel Xeon)."]}